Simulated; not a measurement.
{"material": "amorphous Nb₀.₉Al₀.₁O₂.₄ on 4H-SiC", "family": "amorphous insulators on GaN and silicon carbide", "design": {"channel": "4H-SiC", "host": "Nb", "guest": "Al", "share": 0.1, "nitrogen": 0}, "what": "one periodic stack of amorphous Nb₀.₉Al₀.₁O₂.₄ and 4H-SiC(0001), with two interfaces", "formula": "Al3Nb25C120H24O79Si120", "method": "Quenched from the melt with the learned potential PET-MAD, and partly relaxed in r²SCAN with the channel's inner planes held. The barriers use this stack's line-up, HSE06 edges for the channel, and dielectric-dependent PBE0 edges for the vibrating glass. The channel is two mirrored halves, whose backs are capped with hydrogen and face each other across a gap.", "check_against_measurements": {"summary": "Barriers for holes were compared with 18 photoemission values from three groups, mostly of simple oxides on GaN. A change of insulator within one group's values was 0.63 eV off, against 1.03 eV for predicting no change, but among the metal oxides alone it was hardly better than predicting no change. Barriers for electrons failed the same check (1.6 eV off, no better than no change), and oxynitrides, the interface's own dipole and the other properties are unchecked.", "properties": {"barrier for holes": {"bar": "missed, with an error in a change of 0.63 eV, where 0.5 was allowed and predicting no change gives 1.03", "least_change_taken_as_resolved": "0.65 eV"}}, "failed": {"barrier for electrons": "an error in a change of 1.63 eV, against a bar of 0.50 and 1.60 for predicting no change"}}, "known_limit": "Against 12 measured cases on GaN and SiC, ten of this method's conduction edges were within about 0.8 eV, as often high as low. MgO's was about 3 eV too low, and that of an oxide of Al and Ti 1.5 eV too high. So a change in the barrier for electrons between insulators was no better than predicting none.", "caveats": ["By our own rule, a cell is partly crystallised if its cations' strongest Bragg peak is over half a perfect crystal's. Glassy ones have 0.15 to 0.4 of it, and some lie between.", "The hybrid's gaps of these glasses can miss those of real films by about 2 eV either way. Silica's is 9.9 eV against a measured 8.9 (Afanas'ev and Stesmans, 2000), and MgO's barriers on GaN are 2.3 eV for holes and 0.1 for electrons, against a measured 1.2 and 2.8 (Supardan and colleagues, 2019)."], "quench_ps": 13.8, "partly_crystallised": false, "strongest_bragg_peak_of_the_cations": 0.243, "barriers_ev": {"electrons": -0.057, "holes": 2.27}, "r2scan_gap_at_one_k_point_ev": 2.002, "largest_force_left_ev_angstrom": 0.064, "structure_from_learned_potential": {"lattice_angstrom": [[9.228, 5.328, 0.0], [-9.228, 5.328, 0.0], [0.0, 0.0, 51.704]], "sites_fractional": [["Si", 0.0001, 0.5026, 0.5295], ["Si", 0.1671, 0.8404, 0.5305], ["Si", 0.9917, 0.9935, 0.5312], ["Si", 0.1666, 0.3319, 0.5302], ["Si", 0.3317, 0.6681, 0.5284], ["Si", 0.3364, 0.1709, 0.5299], ["Si", 0.4967, 0.5012, 0.5309], ["Si", 0.6624, 0.8317, 0.5289], ["Si", 0.5066, 0.0066, 0.5309], ["Si", 0.6697, 0.3335, 0.5304], ["Si", 0.8312, 0.6625, 0.5305], ["Si", 0.8343, 0.1685, 0.5288], ["C", 0.1662, 0.6717, 0.5181], ["C", 0.3369, 0.0035, 0.5187], ["C", 0.163, 0.1619, 0.5187], ["C", 0.3315, 0.4997, 0.5174], ["C", 0.4991, 0.8363, 0.5176], ["C", 0.5029, 0.3372, 0.5185], ["C", 0.6654, 0.6656, 0.5183], ["C", 0.8311, 0.9988, 0.5178], ["C", 0.6685, 0.1692, 0.517], ["C", 0.8326, 0.4996, 0.5174], ["C", 0.9972, 0.8317, 0.5183], ["C", 0.0024, 0.3357, 0.518], ["Si", 0.1663, 0.6678, 0.4814], ["Si", 0.3342, 0.0007, 0.4818], ["Si", 0.1656, 0.1652, 0.4818], ["Si", 0.333, 0.4995, 0.4813], ["Si", 0.5, 0.8344, 0.4812], ["Si", 0.5008, 0.3343, 0.4817], ["Si", 0.6663, 0.6659, 0.4816], ["Si", 0.8331, 0.9996, 0.4813], ["Si", 0.6667, 0.1672, 0.4811], ["Si", 0.8328, 0.4997, 0.4813], ["Si", 0.9994, 0.833, 0.4816], ["Si", 0.0006, 0.334, 0.4814], ["C", 0.1667, 0.5, 0.4693], ["C", 0.3333, 0.8333, 0.4693], ["C", 0.1667, 1.0, 0.4693], ["C", 0.3333, 0.3333, 0.4693], ["C", 0.5, 0.6667, 0.4693], ["C", 0.5, 0.1667, 0.4693], ["C", 0.6667, 0.5, 0.4693], ["C", 0.8333, 0.8333, 0.4693], ["C", 0.6667, 1.0, 0.4693], ["C", 0.8333, 0.3333, 0.4693], ["C", 0.0, 0.6667, 0.4693], ["C", 0.0, 0.1667, 0.4693], ["Si", 0.1667, 0.5, 0.4326], ["Si", 0.3333, 0.8333, 0.4326], ["Si", 0.1667, 1.0, 0.4326], ["Si", 0.3333, 0.3333, 0.4326], ["Si", 0.5, 0.6667, 0.4326], ["Si", 0.5, 0.1667, 0.4326], ["Si", 0.6667, 0.5, 0.4326], ["Si", 0.8333, 0.8333, 0.4326], ["Si", 0.6667, 1.0, 0.4326], ["Si", 0.8333, 0.3333, 0.4326], ["Si", 0.0, 0.6667, 0.4326], ["Si", 0.0, 0.1667, 0.4326], ["C", 0.1667, 0.6667, 0.4204], ["C", 0.3333, 0.0, 0.4204], ["C", 0.1667, 0.1667, 0.4204], ["C", 0.3333, 0.5, 0.4204], ["C", 0.5, 0.8333, 0.4204], ["C", 0.5, 0.3333, 0.4204], ["C", 0.6667, 0.6667, 0.4204], ["C", 0.8333, 0.0, 0.4204], ["C", 0.6667, 0.1667, 0.4204], ["C", 0.8333, 0.5, 0.4204], ["C", 0.0, 0.8333, 0.4204], ["C", 0.0, 0.3333, 0.4204], ["Si", 0.1667, 0.6667, 0.3839], ["Si", 0.3333, 0.0, 0.3839], ["Si", 0.1667, 0.1667, 0.3839], ["Si", 0.3333, 0.5, 0.3839], ["Si", 0.5, 0.8333, 0.3839], ["Si", 0.5, 0.3333, 0.3839], ["Si", 0.6667, 0.6667, 0.3839], ["Si", 0.8333, 0.0, 0.3839], ["Si", 0.6667, 0.1667, 0.3839], ["Si", 0.8333, 0.5, 0.3839], ["Si", 0.0, 0.8333, 0.3839], ["Si", 0.0, 0.3333, 0.3839], ["C", 1.0, 0.5, 0.3719], ["C", 0.1667, 0.8333, 0.3719], ["C", 0.0, 0.0, 0.3719], ["C", 0.1667, 0.3333, 0.3719], ["C", 0.3333, 0.6667, 0.3719], ["C", 0.3333, 0.1667, 0.3719], ["C", 0.5, 0.5, 0.3719], ["C", 0.6667, 0.8333, 0.3719], ["C", 0.5, 1.0, 0.3719], ["C", 0.6667, 0.3333, 0.3719], ["C", 0.8333, 0.6667, 0.3719], ["C", 0.8333, 0.1667, 0.3719], ["Si", 1.0, 0.5, 0.3352], ["Si", 0.1667, 0.8333, 0.3352], ["Si", 0.0, 0.0, 0.3352], ["Si", 0.1667, 0.3333, 0.3352], ["Si", 0.3333, 0.6667, 0.3352], ["Si", 0.3333, 0.1667, 0.3352], ["Si", 0.5, 0.5, 0.3352], ["Si", 0.6667, 0.8333, 0.3352], ["Si", 0.5, 1.0, 0.3352], ["Si", 0.6667, 0.3333, 0.3352], ["Si", 0.8333, 0.6667, 0.3352], ["Si", 0.8333, 0.1667, 0.3352], ["C", 0.1667, 0.6667, 0.323], ["C", 0.3333, 0.0, 0.323], ["C", 0.1667, 0.1667, 0.323], ["C", 0.3333, 0.5, 0.323], ["C", 0.5, 0.8333, 0.323], ["C", 0.5, 0.3333, 0.323], ["C", 0.6667, 0.6667, 0.323], ["C", 0.8333, 0.0, 0.323], ["C", 0.6667, 0.1667, 0.323], ["C", 0.8333, 0.5, 0.323], ["C", 0.0, 0.8333, 0.323], ["C", 0.0, 0.3333, 0.323], ["H", 0.1667, 0.6667, 0.3023], ["H", 0.3333, 0.0, 0.3023], ["H", 0.1667, 0.1667, 0.3023], ["H", 0.3333, 0.5, 0.3023], ["H", 0.5, 0.8333, 0.3023], ["H", 0.5, 0.3333, 0.3023], ["H", 0.6667, 0.6667, 0.3023], ["H", 0.8333, 0.0, 0.3023], ["H", 0.6667, 0.1667, 0.3023], ["H", 0.8333, 0.5, 0.3023], ["H", 0.0, 0.8333, 0.3023], ["H", 0.0, 0.3333, 0.3023], ["Si", 0.9972, 0.4989, 0.0001], ["Si", 0.1613, 0.8357, 0.9998], ["Si", 0.9976, 0.0002, 0.0002], ["Si", 0.1631, 0.3351, 0.9993], ["Si", 0.334, 0.6741, 0.9993], ["Si", 0.3358, 0.1685, 0.9982], ["Si", 0.5016, 0.5033, 0.9997], ["Si", 0.6629, 0.8322, 0.9988], ["Si", 0.5001, 0.0031, 0.0014], ["Si", 0.6645, 0.3326, 0.0001], ["Si", 0.8324, 0.6651, 0.0008], ["Si", 0.8349, 0.1695, 1.0], ["C", 0.1645, 0.6679, 0.0113], ["C", 0.3313, 0.001, 0.012], ["C", 0.1677, 0.1689, 0.0108], ["C", 0.3327, 0.5035, 0.0107], ["C", 0.5002, 0.8359, 0.0124], ["C", 0.4991, 0.3351, 0.0119], ["C", 0.6671, 0.6689, 0.0121], ["C", 0.8302, 0.0001, 0.0114], ["C", 0.6676, 0.1684, 0.0124], ["C", 0.8318, 0.4991, 0.0125], ["C", 0.9962, 0.8334, 0.0129], ["C", 0.9994, 0.3349, 0.0128], ["Si", 0.1664, 0.6669, 0.0483], ["Si", 0.3326, 0.0002, 0.0485], ["Si", 0.1673, 0.1672, 0.048], ["Si", 0.3331, 0.5006, 0.048], ["Si", 0.5002, 0.8336, 0.0487], ["Si", 0.4997, 0.3336, 0.0484], ["Si", 0.6669, 0.6673, 0.0486], ["Si", 0.8324, 0.9997, 0.0483], ["Si", 0.6672, 0.1672, 0.0488], ["Si", 0.833, 0.4997, 0.0488], ["Si", 0.9993, 0.8333, 0.0489], ["Si", 0.9999, 0.3336, 0.0488], ["C", 0.1667, 0.5, 0.0608], ["C", 0.3333, 0.8333, 0.0608], ["C", 0.1667, 1.0, 0.0608], ["C", 0.3333, 0.3333, 0.0608], ["C", 0.5, 0.6667, 0.0608], ["C", 0.5, 0.1667, 0.0608], ["C", 0.6667, 0.5, 0.0608], ["C", 0.8333, 0.8333, 0.0608], ["C", 0.6667, 1.0, 0.0608], ["C", 0.8333, 0.3333, 0.0608], ["C", 0.0, 0.6667, 0.0608], ["C", 0.0, 0.1667, 0.0608], ["Si", 0.1667, 0.5, 0.0974], ["Si", 0.3333, 0.8333, 0.0974], ["Si", 0.1667, 1.0, 0.0974], ["Si", 0.3333, 0.3333, 0.0974], ["Si", 0.5, 0.6667, 0.0974], ["Si", 0.5, 0.1667, 0.0974], ["Si", 0.6667, 0.5, 0.0974], ["Si", 0.8333, 0.8333, 0.0974], ["Si", 0.6667, 1.0, 0.0974], ["Si", 0.8333, 0.3333, 0.0974], ["Si", 0.0, 0.6667, 0.0974], ["Si", 0.0, 0.1667, 0.0974], ["C", 0.1667, 0.6667, 0.1096], ["C", 0.3333, 0.0, 0.1096], ["C", 0.1667, 0.1667, 0.1096], ["C", 0.3333, 0.5, 0.1096], ["C", 0.5, 0.8333, 0.1096], ["C", 0.5, 0.3333, 0.1096], ["C", 0.6667, 0.6667, 0.1096], ["C", 0.8333, 0.0, 0.1096], ["C", 0.6667, 0.1667, 0.1096], ["C", 0.8333, 0.5, 0.1096], ["C", 0.0, 0.8333, 0.1096], ["C", 0.0, 0.3333, 0.1096], ["Si", 0.1667, 0.6667, 0.1461], ["Si", 0.3333, 0.0, 0.1461], ["Si", 0.1667, 0.1667, 0.1461], ["Si", 0.3333, 0.5, 0.1461], ["Si", 0.5, 0.8333, 0.1461], ["Si", 0.5, 0.3333, 0.1461], ["Si", 0.6667, 0.6667, 0.1461], ["Si", 0.8333, 0.0, 0.1461], ["Si", 0.6667, 0.1667, 0.1461], ["Si", 0.8333, 0.5, 0.1461], ["Si", 0.0, 0.8333, 0.1461], ["Si", 0.0, 0.3333, 0.1461], ["C", 1.0, 0.5, 0.1582], ["C", 0.1667, 0.8333, 0.1582], ["C", 0.0, 0.0, 0.1582], ["C", 0.1667, 0.3333, 0.1582], ["C", 0.3333, 0.6667, 0.1582], ["C", 0.3333, 0.1667, 0.1582], ["C", 0.5, 0.5, 0.1582], ["C", 0.6667, 0.8333, 0.1582], ["C", 0.5, 1.0, 0.1582], ["C", 0.6667, 0.3333, 0.1582], ["C", 0.8333, 0.6667, 0.1582], ["C", 0.8333, 0.1667, 0.1582], ["Si", 1.0, 0.5, 0.1948], ["Si", 0.1667, 0.8333, 0.1948], ["Si", 0.0, 0.0, 0.1948], ["Si", 0.1667, 0.3333, 0.1948], ["Si", 0.3333, 0.6667, 0.1948], ["Si", 0.3333, 0.1667, 0.1948], ["Si", 0.5, 0.5, 0.1948], ["Si", 0.6667, 0.8333, 0.1948], ["Si", 0.5, 1.0, 0.1948], ["Si", 0.6667, 0.3333, 0.1948], ["Si", 0.8333, 0.6667, 0.1948], ["Si", 0.8333, 0.1667, 0.1948], ["C", 0.1667, 0.6667, 0.207], ["C", 0.3333, 0.0, 0.207], ["C", 0.1667, 0.1667, 0.207], ["C", 0.3333, 0.5, 0.207], ["C", 0.5, 0.8333, 0.207], ["C", 0.5, 0.3333, 0.207], ["C", 0.6667, 0.6667, 0.207], ["C", 0.8333, 0.0, 0.207], ["C", 0.6667, 0.1667, 0.207], ["C", 0.8333, 0.5, 0.207], ["C", 0.0, 0.8333, 0.207], ["C", 0.0, 0.3333, 0.207], ["H", 0.1667, 0.6667, 0.2277], ["H", 0.3333, 0.0, 0.2277], ["H", 0.1667, 0.1667, 0.2277], ["H", 0.3333, 0.5, 0.2277], ["H", 0.5, 0.8333, 0.2277], ["H", 0.5, 0.3333, 0.2277], ["H", 0.6667, 0.6667, 0.2277], ["H", 0.8333, 0.0, 0.2277], ["H", 0.6667, 0.1667, 0.2277], ["H", 0.8333, 0.5, 0.2277], ["H", 0.0, 0.8333, 0.2277], ["H", 0.0, 0.3333, 0.2277], ["O", 0.1345, 0.9756, 0.9201], ["Nb", 0.2979, 0.2945, 0.5863], ["O", 0.3204, 0.7372, 0.9143], ["Nb", 0.9912, 0.3193, 0.9435], ["O", 0.5788, 0.6825, 0.7125], ["O", 0.5714, 0.2288, 0.9183], ["O", 0.7301, 0.3338, 0.8774], ["Nb", 0.7919, 0.8866, 0.5896], ["O", 0.2495, 0.9439, 0.6184], ["O", 0.6406, 0.8151, 0.9672], ["O", 0.9285, 0.8716, 0.6106], ["O", 0.333, 0.4148, 0.6909], ["O", 0.0944, 0.9314, 0.8035], ["O", 0.597, 0.8512, 0.8274], ["Nb", 0.1057, 0.9066, 0.5945], ["O", 0.9919, 0.4301, 0.8442], ["O", 0.8391, 0.3502, 0.6012], ["O", 0.9108, 0.1895, 0.9151], ["Nb", 0.0061, 0.8606, 0.9442], ["O", 0.4545, 0.3513, 0.6131], ["O", 0.1415, 0.3374, 0.968], ["O", 0.7584, 0.0239, 0.6021], ["O", 0.4202, 0.9923, 0.8374], ["Nb", 0.7284, 0.1799, 0.9061], ["O", 0.426, 0.786, 0.608], ["O", 0.7693, 0.7245, 0.8092], ["Al", 0.4752, 0.1402, 0.9481], ["O", 0.1702, 0.4386, 0.9217], ["O", 0.5034, 0.6209, 0.6498], ["O", 0.831, 0.649, 0.9685], ["O", 0.1687, 0.8726, 0.5619], ["O", 0.5201, 0.6902, 0.7777], ["O", 0.7426, 0.1903, 0.8291], ["O", 0.8166, 0.7991, 0.9294], ["O", 0.4393, 0.9215, 0.6588], ["O", 0.8271, 0.8208, 0.7555], ["O", 0.4109, 0.4356, 0.8084], ["O", 0.5067, 0.015, 0.9695], ["Nb", 0.9255, 0.7907, 0.7848], ["O", 0.9603, 0.9643, 0.5631], ["O", 0.6659, 0.3283, 0.9683], ["O", 0.6614, 0.052, 0.8769], ["O", 0.3468, 0.7088, 0.9679], ["Al", 0.8172, 0.48, 0.9511], ["O", 0.1299, 0.666, 0.8803], ["O", 0.035, 0.6981, 0.6012], ["O", 0.737, 0.5957, 0.8807], ["Nb", 0.5981, 0.0153, 0.8413], ["Nb", 0.6295, 0.6788, 0.7485], ["O", 0.3017, 0.5534, 0.872], ["Nb", 0.424, 0.9393, 0.6264], ["Nb", 0.4433, 0.6505, 0.5869], ["O", 0.3483, 0.1941, 0.5614], ["Nb", 0.4482, 0.341, 0.8357], ["O", 0.3159, 0.4823, 0.6022], ["O", 0.0263, 0.7078, 0.9245], ["O", 0.4807, 0.4976, 0.9136], ["O", 0.4771, 0.5029, 0.5626], ["Nb", 0.8791, 0.5358, 0.5875], ["O", 0.9914, 0.989, 0.9688], ["O", 0.5751, 0.5905, 0.8431], ["Nb", 0.5032, 0.5505, 0.6836], ["O", 0.9945, 0.5136, 0.5606], ["O", 0.8287, 0.6484, 0.5624], ["O", 0.3652, 0.961, 0.9299], ["O", 0.7014, 0.5114, 0.9295], ["O", 0.9536, 0.6514, 0.7771], ["O", 0.6062, 0.468, 0.6642], ["O", 0.834, 0.1681, 0.5601], ["O", 0.1391, 0.84, 0.969], ["O", 0.977, 0.4849, 0.968], ["Nb", 0.49, 0.6457, 0.8138], ["O", 0.5172, 0.521, 0.9683], ["O", 0.5741, 0.1197, 0.6141], ["O", 0.8544, 0.3736, 0.9278], ["O", 0.6873, 0.3302, 0.5623], ["O", 0.6483, 0.8191, 0.5608], ["Nb", 0.6355, 0.6485, 0.9409], ["O", 0.3579, 0.1712, 0.9671], ["Nb", 0.4645, 0.8532, 0.9421], ["O", 0.1758, 0.3205, 0.5615], ["O", 0.3355, 0.6698, 0.5599], ["O", 0.2199, 0.9373, 0.8749], ["O", 0.5359, 0.0323, 0.5621], ["O", 0.1609, 0.7544, 0.8318], ["O", 0.7555, 0.5441, 0.6149], ["Nb", 0.1783, 0.9399, 0.8377], ["O", 0.1671, 0.1217, 0.6003], ["O", 0.6326, 0.701, 0.6042], ["O", 0.8534, 0.1854, 0.9684], ["O", 0.4592, 0.3437, 0.8738], ["O", 0.3128, 0.6194, 0.8231], ["Nb", 0.161, 0.5973, 0.8492], ["O", 0.8517, 0.5558, 0.8372], ["O", 0.618, 0.5145, 0.7515], ["O", 0.5301, 0.7328, 0.9233], ["Al", 0.7919, 0.365, 0.8424], ["Nb", 0.7017, 0.1763, 0.585], ["Nb", 0.3418, 0.563, 0.9062], ["O", 0.2858, 0.1511, 0.8345], ["Nb", 0.5866, 0.5179, 0.6301], ["O", 0.9723, 0.8579, 0.85], ["O", 0.6354, 0.0225, 0.9279], ["Nb", 0.1946, 0.8309, 0.9052], ["O", 0.6085, 0.3338, 0.8292], ["Nb", 0.7953, 0.6814, 0.8458], ["Nb", 0.6189, 0.4138, 0.8956]]}, "structure_after_r2scan": {"lattice_angstrom": [[9.228, 5.328, 0.0], [-9.228, 5.328, 0.0], [0.0, 0.0, 51.704]], "sites_fractional": [["Si", 0.0006, 0.5017, 0.5292], ["Si", 0.1671, 0.8395, 0.5304], ["Si", 0.9913, 0.9923, 0.531], ["Si", 0.1661, 0.331, 0.5301], ["Si", 0.3315, 0.667, 0.5286], ["Si", 0.3359, 0.1696, 0.5297], ["Si", 0.4963, 0.5, 0.5309], ["Si", 0.6618, 0.8303, 0.5291], ["Si", 0.5062, 0.0057, 0.5308], ["Si", 0.6697, 0.3326, 0.5304], ["Si", 0.8311, 0.6614, 0.5304], ["Si", 0.8344, 0.1674, 0.5288], ["C", 0.1666, 0.671, 0.5182], ["C", 0.3368, 0.0027, 0.5187], ["C", 0.1628, 0.1613, 0.5187], ["C", 0.3311, 0.4989, 0.5175], ["C", 0.4988, 0.8351, 0.5178], ["C", 0.5027, 0.3362, 0.5185], ["C", 0.6654, 0.6647, 0.5184], ["C", 0.8305, 0.9978, 0.5179], ["C", 0.6686, 0.1684, 0.5171], ["C", 0.8327, 0.4987, 0.5174], ["C", 0.9971, 0.8307, 0.5183], ["C", 0.0022, 0.3346, 0.518], ["Si", 0.1665, 0.6678, 0.4814], ["Si", 0.3342, 0.0005, 0.4817], ["Si", 0.1654, 0.165, 0.4818], ["Si", 0.3329, 0.4994, 0.4813], ["Si", 0.4999, 0.8342, 0.4813], ["Si", 0.501, 0.3343, 0.4817], ["Si", 0.6663, 0.6657, 0.4816], ["Si", 0.8329, 0.9993, 0.4813], ["Si", 0.6667, 0.167, 0.4811], ["Si", 0.8328, 0.4995, 0.4813], ["Si", 0.9993, 0.8327, 0.4816], ["Si", 0.0006, 0.3337, 0.4813], ["C", 0.1667, 0.5, 0.4693], ["C", 0.3333, 0.8333, 0.4693], ["C", 0.1667, 1.0, 0.4693], ["C", 0.3333, 0.3333, 0.4693], ["C", 0.5, 0.6667, 0.4693], ["C", 0.5, 0.1667, 0.4693], ["C", 0.6667, 0.5, 0.4693], ["C", 0.8333, 0.8333, 0.4693], ["C", 0.6667, 1.0, 0.4693], ["C", 0.8333, 0.3333, 0.4693], ["C", 0.0, 0.6667, 0.4693], ["C", 0.0, 0.1667, 0.4693], ["Si", 0.1667, 0.5, 0.4326], ["Si", 0.3333, 0.8333, 0.4326], ["Si", 0.1667, 1.0, 0.4326], ["Si", 0.3333, 0.3333, 0.4326], ["Si", 0.5, 0.6667, 0.4326], ["Si", 0.5, 0.1667, 0.4326], ["Si", 0.6667, 0.5, 0.4326], ["Si", 0.8333, 0.8333, 0.4326], ["Si", 0.6667, 1.0, 0.4326], ["Si", 0.8333, 0.3333, 0.4326], ["Si", 0.0, 0.6667, 0.4326], ["Si", 0.0, 0.1667, 0.4326], ["C", 0.1667, 0.6667, 0.4204], ["C", 0.3333, 0.0, 0.4204], ["C", 0.1667, 0.1667, 0.4204], ["C", 0.3333, 0.5, 0.4204], ["C", 0.5, 0.8333, 0.4204], ["C", 0.5, 0.3333, 0.4204], ["C", 0.6667, 0.6667, 0.4204], ["C", 0.8333, 0.0, 0.4204], ["C", 0.6667, 0.1667, 0.4204], ["C", 0.8333, 0.5, 0.4204], ["C", 0.0, 0.8333, 0.4204], ["C", 0.0, 0.3333, 0.4204], ["Si", 0.1667, 0.6667, 0.3839], ["Si", 0.3333, 0.0, 0.3839], ["Si", 0.1667, 0.1667, 0.3839], ["Si", 0.3333, 0.5, 0.3839], ["Si", 0.5, 0.8333, 0.3839], ["Si", 0.5, 0.3333, 0.3839], ["Si", 0.6667, 0.6667, 0.3839], ["Si", 0.8333, 0.0, 0.3839], ["Si", 0.6667, 0.1667, 0.3839], ["Si", 0.8333, 0.5, 0.3839], ["Si", 0.0, 0.8333, 0.3839], ["Si", 0.0, 0.3333, 0.3839], ["C", 1.0, 0.5, 0.3719], ["C", 0.1667, 0.8333, 0.3719], ["C", 0.0, 0.0, 0.3719], ["C", 0.1667, 0.3333, 0.3719], ["C", 0.3333, 0.6667, 0.3719], ["C", 0.3333, 0.1667, 0.3719], ["C", 0.5, 0.5, 0.3719], ["C", 0.6667, 0.8333, 0.3719], ["C", 0.5, 1.0, 0.3719], ["C", 0.6667, 0.3333, 0.3719], ["C", 0.8333, 0.6667, 0.3719], ["C", 0.8333, 0.1667, 0.3719], ["Si", 1.0, 0.5, 0.3352], ["Si", 0.1667, 0.8333, 0.3352], ["Si", 0.0, 0.0, 0.3352], ["Si", 0.1667, 0.3333, 0.3352], ["Si", 0.3333, 0.6667, 0.3352], ["Si", 0.3333, 0.1667, 0.3352], ["Si", 0.5, 0.5, 0.3352], ["Si", 0.6667, 0.8333, 0.3352], ["Si", 0.5, 1.0, 0.3352], ["Si", 0.6667, 0.3333, 0.3352], ["Si", 0.8333, 0.6667, 0.3352], ["Si", 0.8333, 0.1667, 0.3352], ["C", 0.1667, 0.6667, 0.323], ["C", 0.3333, 0.0, 0.323], ["C", 0.1667, 0.1667, 0.323], ["C", 0.3333, 0.5, 0.323], ["C", 0.5, 0.8333, 0.323], ["C", 0.5, 0.3333, 0.323], ["C", 0.6667, 0.6667, 0.323], ["C", 0.8333, 0.0, 0.323], ["C", 0.6667, 0.1667, 0.323], ["C", 0.8333, 0.5, 0.323], ["C", 0.0, 0.8333, 0.323], ["C", 0.0, 0.3333, 0.323], ["H", 0.1667, 0.6667, 0.3023], ["H", 0.3333, 0.0, 0.3023], ["H", 0.1667, 0.1667, 0.3023], ["H", 0.3333, 0.5, 0.3023], ["H", 0.5, 0.8333, 0.3023], ["H", 0.5, 0.3333, 0.3023], ["H", 0.6667, 0.6667, 0.3023], ["H", 0.8333, 0.0, 0.3023], ["H", 0.6667, 0.1667, 0.3023], ["H", 0.8333, 0.5, 0.3023], ["H", 0.0, 0.8333, 0.3023], ["H", 0.0, 0.3333, 0.3023], ["Si", 0.9988, 0.4965, 0.0004], ["Si", 0.1624, 0.8331, 0.0001], ["Si", 0.9988, 0.9977, 0.0], ["Si", 0.1639, 0.3324, 0.9997], ["Si", 0.3344, 0.6707, 0.0001], ["Si", 0.3373, 0.1658, 0.9982], ["Si", 0.5023, 0.5004, 0.0001], ["Si", 0.6632, 0.8295, 0.999], ["Si", 0.5006, 0.0005, 0.0015], ["Si", 0.6671, 0.332, 0.0002], ["Si", 0.8334, 0.6632, 0.001], ["Si", 0.835, 0.1666, 0.0003], ["C", 0.1653, 0.6658, 0.0115], ["C", 0.3322, 0.9986, 0.0121], ["C", 0.1686, 0.1664, 0.0107], ["C", 0.3335, 0.5009, 0.0109], ["C", 0.5009, 0.8339, 0.0125], ["C", 0.5, 0.3329, 0.0118], ["C", 0.6679, 0.6667, 0.0122], ["C", 0.8313, 0.9977, 0.0113], ["C", 0.6679, 0.1663, 0.0124], ["C", 0.8339, 0.4983, 0.0127], ["C", 0.9973, 0.8318, 0.0129], ["C", 0.9998, 0.3326, 0.0129], ["Si", 0.1663, 0.6664, 0.0484], ["Si", 0.3328, 0.9998, 0.0485], ["Si", 0.1674, 0.1666, 0.048], ["Si", 0.3332, 0.5, 0.0482], ["Si", 0.5004, 0.8334, 0.0488], ["Si", 0.4997, 0.333, 0.0484], ["Si", 0.6672, 0.667, 0.0486], ["Si", 0.8325, 0.9992, 0.0483], ["Si", 0.6672, 0.1668, 0.0488], ["Si", 0.8334, 0.4996, 0.0489], ["Si", 0.9993, 0.833, 0.0489], ["Si", 0.9998, 0.3331, 0.0489], ["C", 0.1667, 0.5, 0.0608], ["C", 0.3333, 0.8333, 0.0608], ["C", 0.1667, 1.0, 0.0608], ["C", 0.3333, 0.3333, 0.0608], ["C", 0.5, 0.6667, 0.0608], ["C", 0.5, 0.1667, 0.0608], ["C", 0.6667, 0.5, 0.0608], ["C", 0.8333, 0.8333, 0.0608], ["C", 0.6667, 1.0, 0.0608], ["C", 0.8333, 0.3333, 0.0608], ["C", 0.0, 0.6667, 0.0608], ["C", 0.0, 0.1667, 0.0608], ["Si", 0.1667, 0.5, 0.0974], ["Si", 0.3333, 0.8333, 0.0974], ["Si", 0.1667, 1.0, 0.0974], ["Si", 0.3333, 0.3333, 0.0974], ["Si", 0.5, 0.6667, 0.0974], ["Si", 0.5, 0.1667, 0.0974], ["Si", 0.6667, 0.5, 0.0974], ["Si", 0.8333, 0.8333, 0.0974], ["Si", 0.6667, 1.0, 0.0974], ["Si", 0.8333, 0.3333, 0.0974], ["Si", 0.0, 0.6667, 0.0974], ["Si", 0.0, 0.1667, 0.0974], ["C", 0.1667, 0.6667, 0.1096], ["C", 0.3333, 0.0, 0.1096], ["C", 0.1667, 0.1667, 0.1096], ["C", 0.3333, 0.5, 0.1096], ["C", 0.5, 0.8333, 0.1096], ["C", 0.5, 0.3333, 0.1096], ["C", 0.6667, 0.6667, 0.1096], ["C", 0.8333, 0.0, 0.1096], ["C", 0.6667, 0.1667, 0.1096], ["C", 0.8333, 0.5, 0.1096], ["C", 0.0, 0.8333, 0.1096], ["C", 0.0, 0.3333, 0.1096], ["Si", 0.1667, 0.6667, 0.1461], ["Si", 0.3333, 0.0, 0.1461], ["Si", 0.1667, 0.1667, 0.1461], ["Si", 0.3333, 0.5, 0.1461], ["Si", 0.5, 0.8333, 0.1461], ["Si", 0.5, 0.3333, 0.1461], ["Si", 0.6667, 0.6667, 0.1461], ["Si", 0.8333, 0.0, 0.1461], ["Si", 0.6667, 0.1667, 0.1461], ["Si", 0.8333, 0.5, 0.1461], ["Si", 0.0, 0.8333, 0.1461], ["Si", 0.0, 0.3333, 0.1461], ["C", 1.0, 0.5, 0.1582], ["C", 0.1667, 0.8333, 0.1582], ["C", 0.0, 0.0, 0.1582], ["C", 0.1667, 0.3333, 0.1582], ["C", 0.3333, 0.6667, 0.1582], ["C", 0.3333, 0.1667, 0.1582], ["C", 0.5, 0.5, 0.1582], ["C", 0.6667, 0.8333, 0.1582], ["C", 0.5, 1.0, 0.1582], ["C", 0.6667, 0.3333, 0.1582], ["C", 0.8333, 0.6667, 0.1582], ["C", 0.8333, 0.1667, 0.1582], ["Si", 1.0, 0.5, 0.1948], ["Si", 0.1667, 0.8333, 0.1948], ["Si", 0.0, 0.0, 0.1948], ["Si", 0.1667, 0.3333, 0.1948], ["Si", 0.3333, 0.6667, 0.1948], ["Si", 0.3333, 0.1667, 0.1948], ["Si", 0.5, 0.5, 0.1948], ["Si", 0.6667, 0.8333, 0.1948], ["Si", 0.5, 1.0, 0.1948], ["Si", 0.6667, 0.3333, 0.1948], ["Si", 0.8333, 0.6667, 0.1948], ["Si", 0.8333, 0.1667, 0.1948], ["C", 0.1667, 0.6667, 0.207], ["C", 0.3333, 0.0, 0.207], ["C", 0.1667, 0.1667, 0.207], ["C", 0.3333, 0.5, 0.207], ["C", 0.5, 0.8333, 0.207], ["C", 0.5, 0.3333, 0.207], ["C", 0.6667, 0.6667, 0.207], ["C", 0.8333, 0.0, 0.207], ["C", 0.6667, 0.1667, 0.207], ["C", 0.8333, 0.5, 0.207], ["C", 0.0, 0.8333, 0.207], ["C", 0.0, 0.3333, 0.207], ["H", 0.1667, 0.6667, 0.2277], ["H", 0.3333, 0.0, 0.2277], ["H", 0.1667, 0.1667, 0.2277], ["H", 0.3333, 0.5, 0.2277], ["H", 0.5, 0.8333, 0.2277], ["H", 0.5, 0.3333, 0.2277], ["H", 0.6667, 0.6667, 0.2277], ["H", 0.8333, 0.0, 0.2277], ["H", 0.6667, 0.1667, 0.2277], ["H", 0.8333, 0.5, 0.2277], ["H", 0.0, 0.8333, 0.2277], ["H", 0.0, 0.3333, 0.2277], ["O", 0.134, 0.9548, 0.919], ["Nb", 0.297, 0.292, 0.5858], ["O", 0.3208, 0.7189, 0.9151], ["Nb", 0.9922, 0.3123, 0.9443], ["O", 0.5993, 0.6374, 0.7156], ["O", 0.5708, 0.2156, 0.9191], ["O", 0.7344, 0.3167, 0.8784], ["Nb", 0.7923, 0.8809, 0.5895], ["O", 0.2509, 0.9406, 0.6183], ["O", 0.6399, 0.8093, 0.9673], ["O", 0.9296, 0.8654, 0.6105], ["O", 0.3396, 0.399, 0.6903], ["O", 0.131, 0.9117, 0.8029], ["O", 0.6032, 0.8297, 0.8293], ["Nb", 0.1075, 0.9046, 0.5945], ["O", 0.9947, 0.3962, 0.8461], ["O", 0.8399, 0.3483, 0.6009], ["O", 0.9096, 0.1786, 0.9157], ["Nb", 0.0077, 0.852, 0.9445], ["O", 0.4568, 0.3461, 0.6113], ["O", 0.1426, 0.3322, 0.9684], ["O", 0.7605, 0.0194, 0.6017], ["O", 0.4215, 0.9693, 0.8352], ["Nb", 0.7283, 0.1662, 0.9068], ["O", 0.4299, 0.7814, 0.6088], ["O", 0.8091, 0.7127, 0.8087], ["Al", 0.464, 0.1197, 0.9474], ["O", 0.1731, 0.4212, 0.9219], ["O", 0.5233, 0.6156, 0.652], ["O", 0.8329, 0.6474, 0.9686], ["O", 0.1705, 0.8715, 0.5619], ["O", 0.5425, 0.6725, 0.7789], ["O", 0.7465, 0.1648, 0.83], ["O", 0.8184, 0.7924, 0.9295], ["O", 0.4391, 0.9196, 0.659], ["O", 0.8563, 0.79, 0.7553], ["O", 0.4144, 0.4149, 0.8094], ["O", 0.5062, 0.007, 0.9694], ["Nb", 0.961, 0.769, 0.7845], ["O", 0.9587, 0.9615, 0.563], ["O", 0.6761, 0.3329, 0.9689], ["O", 0.6481, 0.0312, 0.8777], ["O", 0.346, 0.6998, 0.9683], ["Al", 0.8251, 0.4774, 0.9511], ["O", 0.125, 0.6349, 0.8819], ["O", 0.0373, 0.6947, 0.6009], ["O", 0.7491, 0.5806, 0.8804], ["Nb", 0.6002, 0.993, 0.8421], ["Nb", 0.6555, 0.6503, 0.7513], ["O", 0.3101, 0.5376, 0.8726], ["Nb", 0.4254, 0.9355, 0.6265], ["Nb", 0.4431, 0.6462, 0.5869], ["O", 0.3469, 0.1908, 0.5613], ["Nb", 0.4593, 0.3244, 0.8363], ["O", 0.3176, 0.4792, 0.603], ["O", 0.0206, 0.6874, 0.9262], ["O", 0.4892, 0.4872, 0.9141], ["O", 0.4763, 0.5003, 0.5626], ["Nb", 0.8823, 0.5333, 0.5868], ["O", 0.9944, 0.9831, 0.9685], ["O", 0.5967, 0.5773, 0.8411], ["Nb", 0.5152, 0.5254, 0.6842], ["O", 0.9971, 0.511, 0.5605], ["O", 0.8282, 0.645, 0.5624], ["O", 0.3621, 0.9419, 0.9302], ["O", 0.7078, 0.5055, 0.9296], ["O", 0.9863, 0.6258, 0.7788], ["O", 0.6001, 0.4359, 0.6626], ["O", 0.8358, 0.1672, 0.5602], ["O", 0.1413, 0.8346, 0.9691], ["O", 0.9823, 0.4805, 0.9681], ["Nb", 0.4943, 0.625, 0.8145], ["O", 0.5186, 0.5155, 0.9685], ["O", 0.5786, 0.1135, 0.6143], ["O", 0.8541, 0.3634, 0.9281], ["O", 0.6878, 0.3293, 0.5624], ["O", 0.647, 0.8161, 0.561], ["Nb", 0.64, 0.6398, 0.9415], ["O", 0.3586, 0.1637, 0.967], ["Nb", 0.4655, 0.8392, 0.943], ["O", 0.1742, 0.3196, 0.5616], ["O", 0.3344, 0.6666, 0.5601], ["O", 0.2342, 0.9103, 0.8754], ["O", 0.5359, 0.0316, 0.5622], ["O", 0.1682, 0.7252, 0.8336], ["O", 0.7604, 0.5421, 0.6152], ["Nb", 0.2044, 0.9221, 0.8377], ["O", 0.1677, 0.119, 0.6003], ["O", 0.6328, 0.6946, 0.6041], ["O", 0.8532, 0.1791, 0.9685], ["O", 0.4689, 0.3379, 0.874], ["O", 0.3168, 0.5953, 0.8238], ["Nb", 0.1612, 0.5676, 0.8508], ["O", 0.866, 0.5323, 0.838], ["O", 0.6437, 0.4883, 0.7579], ["O", 0.5312, 0.7194, 0.9238], ["Al", 0.7982, 0.3406, 0.8436], ["Nb", 0.7024, 0.1734, 0.5845], ["Nb", 0.3457, 0.546, 0.907], ["O", 0.2998, 0.1348, 0.8366], ["Nb", 0.5894, 0.5083, 0.6295], ["O", 0.9945, 0.8371, 0.8496], ["O", 0.6362, 0.0093, 0.9286], ["Nb", 0.1903, 0.8035, 0.9061], ["O", 0.6176, 0.3124, 0.8302], ["Nb", 0.8168, 0.6651, 0.8454], ["Nb", 0.6274, 0.4046, 0.8962]]}, "definitions": "The barrier for holes is the channel's valence edge less the insulator's, and that for electrons is the insulator's conduction edge less the channel's. By our own rule, the glass's valence edge passes over one filled level for every 20 anions, which in oxides usually puts it 0.2 to 0.7 eV under the highest, and with nitrogen can put it further. Its conduction edge passes over up to as many empty levels that are spread over fewer than ten atoms.", "run_times": ["r²SCAN and HSE06 on the channel's crystal (8 atoms): 8 s on 16 vCPUs (Intel Xeon).", "melt, quench and vibrations of the glass with PET-MAD, 6 runs (102 atoms): 1,402 to 2,180 s each on 4 vCPUs (AMD EPYC).", "r²SCAN relaxation of the glass in the DFT code, 6 runs (102 atoms): 174 to 1,583 s each on 16 vCPUs (AMD EPYC, Intel Xeon).", "levels of the glass in the DFT code, once with HSE06 and twice with dielectric-dependent PBE0, 6 runs (102 atoms): 289 to 652 s each on 16 vCPUs (AMD EPYC, Intel Xeon).", "melt and quench of the insulator on the channel with PET-MAD, 10 runs (275 atoms): 995 to 2,035 s each on 16 vCPUs (AMD EPYC).", "r²SCAN relaxation of the stack in the DFT code, 10 runs (371 atoms): 245 to 726 s each on 16 vCPUs (AMD EPYC, Intel Xeon)."]}